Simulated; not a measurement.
{"formula": "Ba4GaBi", "space_group": "C2/c", "property": "band gap", "method": {"name": "HSE06, without phonons or spin–orbit coupling", "program": "dft", "known_error": "In our tests HSE06 closed several narrow gaps, of up to 0.3 eV, and an optical one of 0.75 eV. A zero can also be false where the real crystal has a lower symmetry."}, "caution": "The crystal's structure or ground state is in some doubt; see the notes after the results.", "structure": {"cell": {"a": 10.825, "b": 15.547, "c": 7.813, "beta": 121.76}, "sites": [["Ba", "8f", 0.1174, 0.1742, 0.084], ["Ba", "8f", 0.2057, 0.4403, 0.2846], ["Ga", "4e", 0, 0.9987, 0.25], ["Bi", "4e", 0, 0.6345, 0.25]], "relaxed_in": "r²SCAN", "starting_structure": "a calculated one from the Alexandria database"}, "values": {"band_gap_eV": 0.0, "sizes_of_the_largest_moments_within_atomic_spheres_μB": {"Ga": 0.12}}, "ground_state": {"method": "r²SCAN", "program": "dft", "energy_above_hull_meV_per_atom": 41, "band_gap_eV": 0.0, "band_gap_with_spin_orbit_eV": 0.0, "magnetic_order": "ferromagnetic", "kind_of_order_is_decided_in_this_method": false}, "notes_on_the_results": {"notes": ["Neither spin has a gap at the Fermi level in HSE06.", "The remaining notes are on the crystal's structure and ground state.", "The magnetic order is undecided, since a rougher run with opposed spins, which are slight within the atomic spheres, ended near or below parallel spins and wasn't followed up. DFT often gives a metal weak moments that the real one lacks, so this one's may not be real."]}, "run_times": {"this_property": ["HSE06 single point with band energies (12 atoms, 36 k-points, bands at 9 k-points, spin-polarised): 1.8 min on 32 vCPUs (AMD EPYC)."]}}